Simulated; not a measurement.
{"property": "formation energy and charge levels of a defect in a 2D semiconductor or insulator", "host": "monolayer HfS₂ (1T)", "formula": "HfS2", "defect": "N on a site of S", "symbol": "N_S", "series": ["Atoms on a site of S, in monolayer HfS₂, with what is put in changing", "Monolayers with N on the site of an anion, with the host changing"], "method": "Plane-wave PAW DFT in our DFT code, on a free-standing monolayer that repeats only in its plane, with no symmetry and no vibrations. r²SCAN+rVV10 made 61 rough relaxations in a cell of 36 sites at one k-point, from different sites, remade bonds, random moves and net spins, and from the lowest neutral shapes among 120 relaxations in the learned potential PET-MAD and in another. r²SCAN+rVV10 relaxed the lowest few at each charge in the main cell of 108 sites at Γ, and HSE06, which has no dispersion here, relaxed the lowest few of those, and each charge's shape at the next. r²SCAN+rVV10 also tried HSE06's lowest. rev-vdW-DF2 relaxed only r²SCAN+rVV10's lowest, or failing that HSE06's. Each of these three functionals has its own lattice, which is held. Forces were brought under 0.025 eV/Å. The charges from −2 to +2 were tried. The screened hybrid is a single point on HSE06's structure. It is r²SCAN with a share of exact exchange that follows the sheet's calculated screening, from 10% at short range to 100% at long range. Spin–orbit coupling is only in the values that name it, which are single points with any moment along the normal. Each listed charge's lowest state in the main cell was tested by our DFT code's search for lower electronic states. A charged cell is corrected to a lone defect by our own form of the dielectric-slab correction (after Komsa and others, Phys. Rev. X 4, 031044), with r²SCAN+rVV10's static polarisabilities and the far atoms' potentials.", "lab_check_and_known_error": "This kind missed its lab check for levels, sites and ionisation energies, and passed it for the type of doping. The levels were measured by tunnelling in Mo and W dichalcogenides on substrates, while these sheets are free, and are themselves uncertain by 0.1 to 0.35 eV. With spin–orbit shifts added, HSE06's one-electron levels missed 21 measured depths by 0.30 eV on average (14% of the gap, against a mark of 10%), mostly by being shallower, and ordered 87% of clearly different pairs rightly. Its charge transition levels missed 12 by 0.29 eV (15%), the screened hybrid's by 0.27 (14%), and both ordered only 55% rightly. HSE06 had the measured type of doping in 24 of 26 cases, and the site, shape or spin in 10 of 14, some of them measured on thicker crystals, and two hosts' ionisation energies missed by 3% on average. Before doubtful measurements were set aside those were 25 of 29, 10 of 15 and, for three hosts, 6%. No formation energy was checked against a measurement. In r²SCAN+rVV10, and mostly in Mo and W dichalcogenides, a cell about twice as large moved formation energies and levels by 0.02 eV on average (under 1% of the mean energy or gap), though a shallow carrier's can move by 0.2. In that functional VASP repeated 49 formation energies to 0.02 eV on average (0.7% of their mean size), and 99 levels to under 0.01 eV (0.3% of the gap). In 59 cases from across this kind, a search with three times the starts found an HSE06 state that was over 0.1 eV lower (4% of a typical gap) at 10 of 195 charges, by up to 0.85 eV, though at none in a Mo or W dichalcogenide.", "definitions": "A defect counts as named while its guests stay near their sites and no other atom leaves its own by most of a bond. Other defects of the same atoms, such as swaps, weren't searched in full. Charge transition levels are thermodynamic, between the lowest shapes and spins found at each charge, and include the weakly screened energy of charging a sheet in vacuum. Of the band gaps, only the screened hybrid's and G₀W₀'s have that energy too, so a level just beyond another method's edge (a negative depth) can be inside a free sheet's gap. The screened hybrid's depths can be a few tenths of an eV too large, as its gap is mostly wider than G₀W₀'s and lacks spin–orbit coupling. A substrate or a dielectric would narrow the gap, and make donors and acceptors shallower. A carrier spreads over the cell if its mean weight on the outer half of the atoms is over 60% of that on all. A charge that is only such a carrier isn't counted, and a method that doesn't hold a charge has no value for its levels. A defect that is positive at mid-gap acts as a donor, and one that is negative as an acceptor, while a neutral one may still be a deep trap. There two charges are given where a level lies within 0.1 eV, and a neutral defect's spread carrier counts as given up. The screening length is 2π times the in-plane polarisability. One-electron levels are Kohn–Sham eigenvalues above that method's valence band, aligned by the far atoms with no charge correction. They're among the ten bands on either side of the last filled one, less those that spread over the cell. Without spin or spin–orbit coupling each holds two electrons. HSE06's solid reservoirs have r²SCAN+rVV10's cells, which are scaled to its own minimum unless they hold layers, chains or molecules. In a limit that is rich in one of the host's elements, the monolayer sets the other's, and no further compound is considered. A method in which the monolayer is unstable against its elements has no such limits. Heights count from the bent sheet, and nearest atoms are in Å from the defect's middle, with z along the normal. Moments are Hirshfeld's. A small v is a vacancy.", "notes": ["At the charge +2, r²SCAN+rVV10 didn't hold a further hole at the defect.", "At the charge -2, r²SCAN+rVV10 didn't hold a further electron at the defect.", "In HSE06 the charge +1 is stable over less than 0.15 eV, which is within the method's error."], "host_values": {"lattice_constants_Å": {"HSE06": [3.649], "r²SCAN+rVV10": [3.633], "rev-vdW-DF2": [3.629]}, "bonds_in_HSE06_Å": {"Hf–S": [2.55]}, "band_gap_eV": {"HSE06": 2.18, "screened hybrid": 3.05, "r²SCAN+rVV10": 1.63, "rev-vdW-DF2": 1.22, "r²SCAN+rVV10 with spin–orbit coupling": 1.56, "G₀W₀ from r²SCAN, on HSE06's structure": 3.04}, "valence_band_from_the_vacuum_eV": {"HSE06": -7.06, "screened hybrid": -7.5, "r²SCAN+rVV10": -6.71, "rev-vdW-DF2": -6.52, "r²SCAN+rVV10 with spin–orbit coupling": -6.64}, "static_screening_length_in_r²SCAN+rVV10_Å": 101.8, "carriers_trapped_by_the_perfect_sheet": {"about": "In the same cells and methods, the sheet with no defect was searched for a pair of holes or of electrons that traps itself, from joined atoms and broken bonds, and in HSE06 for a single carrier, from a few distortions. A positive depth means that they are lower trapped than in the band, and a negative one that the state is metastable. No barrier to trapping was calculated, and none of this was checked against a measurement.", "states": [{"carriers": "two holes", "structure_in_HSE06": "Of the host's atoms, these have drawn together: S–S from 3.65 to 2.09 Å. Of the host's atoms, these have drawn apart: Hf–S from 2.55 to 3.66 Å (×2). The sheet bends by 0.2 Å across the cell.", "transition": "(+2/0)", "above_the_valence_band_eV": {"HSE06": -0.27, "screened hybrid": 0.06, "r²SCAN+rVV10": -0.7}}]}, "formation_energy_eV_per_formula_unit": {"HSE06": -5.32, "r²SCAN+rVV10": -5.21, "rev-vdW-DF2": -4.72}}, "formation_energy_when_neutral_eV": {"caution": "Some of these results are doubtful; see the notes after them.", "from N₂ gas and α-S": {"HSE06": 2.22, "r²SCAN+rVV10": 1.65, "rev-vdW-DF2": 1.33}, "on the two limits": "They are lower bounds, since a guest's own compounds with the host's elements may form first, which can raise them by several eV.", "Hf-rich, with N from N₂ gas": {"HSE06": -0.44, "r²SCAN+rVV10": -0.95, "rev-vdW-DF2": -1.03}, "S-rich, with N from N₂ gas": {"HSE06": 2.22, "r²SCAN+rVV10": 1.65, "rev-vdW-DF2": 1.33}, "notes_on_the_results": {"caution": ["A carrier spreads over the cell, so this value depends on the cell's size. In r²SCAN+rVV10 it moves by +0.22 eV from Γ to the zone's boundary."]}}, "charge_with_the_Fermi_level_at_mid_gap": {"HSE06": "-1", "screened hybrid": "-1", "r²SCAN+rVV10": "-1", "rev-vdW-DF2": "-1"}, "charges_stable_within_the_gap": {"HSE06": [1, 0, -1], "screened hybrid": [1, 0, -1]}, "charge_transition_levels": [{"transition": "(+1/0)", "caution": "Some of these results are doubtful; see the notes after them.", "from_the_vacuum_eV": {"HSE06": -6.95, "screened hybrid": -7.14, "r²SCAN+rVV10": -7.42, "rev-vdW-DF2": -7.5, "r²SCAN+rVV10 with spin–orbit coupling": -7.47}, "above_the_valence_band_eV": {"HSE06": 0.11, "screened hybrid": 0.36, "r²SCAN+rVV10": -0.71, "rev-vdW-DF2": -0.98, "r²SCAN+rVV10 with spin–orbit coupling": -0.83}, "below_the_conduction_band_eV": {"HSE06": 2.07, "screened hybrid": 2.7, "r²SCAN+rVV10": 2.33, "rev-vdW-DF2": 2.2, "r²SCAN+rVV10 with spin–orbit coupling": 2.39}, "notes_on_the_results": {"caution": ["A carrier spreads over the cell at one of the two charges, so this value depends on the cell's size. In r²SCAN+rVV10 it moves by +0.14 eV from Γ to the zone's boundary."]}}, {"transition": "(0/-1)", "caution": "Some of these results are doubtful; see the notes after them.", "from_the_vacuum_eV": {"HSE06": -6.82, "screened hybrid": -6.84, "r²SCAN+rVV10": -6.5, "rev-vdW-DF2": -6.32, "r²SCAN+rVV10 with spin–orbit coupling": -6.44}, "above_the_valence_band_eV": {"HSE06": 0.24, "screened hybrid": 0.65, "r²SCAN+rVV10": 0.2, "rev-vdW-DF2": 0.2, "r²SCAN+rVV10 with spin–orbit coupling": 0.2}, "below_the_conduction_band_eV": {"HSE06": 1.94, "screened hybrid": 2.4, "r²SCAN+rVV10": 1.42, "rev-vdW-DF2": 1.02, "r²SCAN+rVV10 with spin–orbit coupling": 1.36}, "notes_on_the_results": {"caution": ["A carrier spreads over the cell, so this is a shallow, band-like level whose depth is mostly set by the cell's size, above all in the screened hybrid. In r²SCAN+rVV10 it moves by -0.18 eV from Γ to the zone's boundary."]}}], "agreement_of_the_methods": "HSE06, r²SCAN+rVV10 and rev-vdW-DF2 agree on the sign of the formation energy from the elements, and span 0.89 eV, or 40% of the largest. HSE06, screened hybrid, r²SCAN+rVV10 and rev-vdW-DF2 agree on its charge at mid-gap. From the vacuum, the 4 functionals' (+1/0) levels span 0.55 eV, or 25% of HSE06's gap. From the vacuum, the 4 functionals' (0/-1) levels span 0.52 eV, or 24% of HSE06's gap.", "states": [{"charge": 1, "method": "HSE06", "net_spin_μB": 0, "structure": "One N lies 1.34 Å inwards and 0.49 Å sideways from a site of S, with 1 S at 1.83 Å and 3 Hf at 2.11 (×2) and 2.46 Å. The sheet bends by 0.2 Å across the cell.", "Bader_charges_e": ["N -1.43"], "one_electron_levels_in_the_gap_eV": {"HSE06": [], "r²SCAN+rVV10 with spin–orbit coupling": []}, "charge_correction_eV": 0.48, "nearest_atoms": ["N 0.21 -0.12 0.02", "S 1.27 -0.73 -1.35", "Hf -0.39 -2.15 -0.01", "Hf 1.67 1.41 -0.01", "Hf -1.87 1.08 -0.46", "S -2.14 -1.13 -1.66", "S -0.09 2.42 -1.66", "S -1.96 3.08 1.19", "S -3.65 0.15 1.19", "S 3.35 0.19 1.43", "S 1.51 -3.00 1.43", "S 1.57 3.37 1.44", "S -2.13 -3.04 1.44", "Hf 3.43 -1.98 0.12"]}, {"charge": 0, "method": "HSE06", "net_spin_μB": 1, "structure": "One N lies 0.73 Å inwards from a site of S, with 3 Hf at 2.04 Å.", "Bader_charges_e": ["N -1.65"], "holes_spread_over_the_cell": 1, "one_electron_levels_in_the_gap_eV": {"HSE06": [], "r²SCAN+rVV10 with spin–orbit coupling": []}, "nearest_atoms": ["N 0.00 0.00 0.63", "Hf 0.00 -1.91 -0.06", "Hf -1.66 0.96 -0.06", "Hf 1.66 0.96 -0.06", "S 1.89 -1.10 -1.58", "S 0.00 2.19 -1.58", "S -1.90 -1.09 -1.58", "S -3.59 0.00 1.37", "S 3.59 0.00 1.36", "S -1.80 -3.11 1.36", "S 1.80 3.11 1.36", "S -1.80 3.11 1.37", "S 1.80 -3.12 1.36"]}, {"charge": -1, "method": "HSE06", "net_spin_μB": 0, "structure": "One N lies 0.73 Å inwards from a site of S, with 3 Hf at 2.04 Å.", "Bader_charges_e": ["N -1.66"], "one_electron_levels_in_the_gap_eV": {"HSE06": [], "r²SCAN+rVV10 with spin–orbit coupling": []}, "charge_correction_eV": 0.47, "nearest_atoms": ["N 0.00 0.00 0.62", "Hf 0.00 -1.92 -0.08", "Hf -1.66 0.96 -0.08", "Hf 1.66 0.96 -0.08", "S 1.90 -1.10 -1.59", "S 0.00 2.19 -1.59", "S -1.90 -1.10 -1.59", "S -1.80 3.11 1.35", "S 1.79 -3.11 1.35", "S 3.59 0.00 1.35", "S 1.80 3.11 1.35", "S -3.59 0.00 1.35", "S -1.80 -3.11 1.35"]}], "run_times": ["r²SCAN+rVV10 single point in our DFT code (36 atoms): 14 s on 4 vCPUs (AMD EPYC).", "r²SCAN+rVV10 rough relaxations of the search, up to eight in turn, in our DFT code, 15 runs (36 atoms): 48 to 1,315 s each on 4 vCPUs (AMD EPYC, Intel Xeon).", "relaxations with a learned potential, and not DFT (36 atoms): 13 s on one shared H100.", "relaxations with the learned potential PET-MAD, and not DFT (36 atoms): 57 s on 16 vCPUs (Intel Xeon).", "r²SCAN+rVV10 single point in our DFT code, 5 runs (108 atoms): 45 to 153 s each on 16 vCPUs (AMD EPYC, Intel Xeon).", "r²SCAN+rVV10 relaxation in our DFT code, 8 runs (108 atoms): 135 to 651 s each on 16 vCPUs (AMD EPYC, Intel Xeon).", "HSE06 single point in our DFT code (108 atoms): 14 s on one H200.", "HSE06 relaxation in our DFT code, 6 runs (108 atoms): 332 to 2,953 s each on 16 vCPUs (AMD EPYC, Intel Xeon).", "HSE06 relaxation in our DFT code (108 atoms): 21 s on one H100.", "HSE06 search for a lower electronic state in our DFT code, 2 runs (108 atoms): 1,982 to 2,079 s each on 32 vCPUs (AMD EPYC).", "r²SCAN+rVV10 search for a lower electronic state in our DFT code, 3 runs (108 atoms): 262 to 409 s each on 16 vCPUs (AMD EPYC).", "screened hybrid single point in our DFT code (108 atoms): 819 s on 16 vCPUs (AMD EPYC).", "screened hybrid single point with a search for a lower electronic state in our DFT code, 2 runs (108 atoms): 1,916 to 12,327 s each on 32 vCPUs (Intel Xeon).", "rev-vdW-DF2 single point in our DFT code (108 atoms): 36 s on 16 vCPUs (AMD EPYC).", "rev-vdW-DF2 relaxation with a search for a lower electronic state in our DFT code, 3 runs (108 atoms): 73 to 213 s each on 16 vCPUs (AMD EPYC).", "r²SCAN+rVV10 spin–orbit single point in our DFT code (108 atoms): 107 s on 32 vCPUs (AMD EPYC).", "r²SCAN+rVV10 spin–orbit single point with a search for a lower electronic state in our DFT code, 2 runs (108 atoms): 959 to 1,107 s each on 32 vCPUs (AMD EPYC, Intel Xeon).", "HSE06 search for a lower electronic state in our DFT code (108 atoms): 59 s on one H200.", "screened hybrid single point with a search for a lower electronic state in our DFT code (108 atoms): 70 s on one H100.", "r²SCAN+rVV10 spin–orbit single point with a search for a lower electronic state in our DFT code (108 atoms): 25 s on one H100."]}